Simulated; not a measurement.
{"formula": "CrV2O6", "space_group": "P-1", "property": "Bader charges", "method": {"name": "r²SCAN+U (U = 1 eV on Cr and 1 eV on V), with Bader's analysis of the density", "program": "our DFT code", "known_error": "In our tests on over 100 crystals, our DFT code's and VASP's mean charges of an element differed by 0.01 e in the median, and by about 0.3 e at most, in perchlorates, where our DFT code's match a calculation with all the electrons."}, "notes": ["Sites are numbered by element in the order of the structure's list, and are given only where an element's atoms differ by 0.05 e or more.", "A Bader charge is not an oxidation state: in a salt it's usually smaller, and in an alloy it also counts how the atoms share the space.", "Our own script averages the atoms' charges, and gives any maximum of the density on a bond between two like atoms of a non-metal or metalloid to those atoms.", "The remaining notes are on the crystal's structure and ground state.", "In our tests on oxides, the gap in r²SCAN with a U missed measured ones by 0.5 eV on average, and was about as often too wide as too narrow.", "r²SCAN+U can choose the wrong magnetic order, or give one to a crystal that really has none."], "caution": "The crystal's structure or ground state is in some doubt; see the notes after the results.", "values": {"mean_charges_e": {"Cr": 1.94, "V": 2.25, "O": -1.07}, "charges_of_unlike_sites_e": {"V1": 2.31, "V2": 2.19, "O1": -1.01, "O2": -1.13, "O3": -1.03, "O4": -1.14, "O5": -1.12, "O6": -1.02}, "mean_basin_volumes_Å3": {"Cr": 7.9, "V": 7.6, "O": 15.1}}, "structure": {"cell": {"a": 5.427, "b": 6.635, "c": 6.921, "alpha": 83.67, "beta": 77.8, "gamma": 71.57}, "sites": [["Cr", "2i", 0.2466, 0.0814, 0.4172], ["V", "2i", 0.2508, 0.611, 0.2872], ["V", "2i", 0.3056, 0.1666, 0.8946], ["O", "2i", 0.0385, 0.6755, 0.1251], ["O", "2i", 0.1415, 0.8076, 0.4648], ["O", "2i", 0.2661, 0.3682, 0.3917], ["O", "2i", 0.2752, 0.0412, 0.1284], ["O", "2i", 0.3663, 0.0349, 0.6695], ["O", "2i", 0.4377, 0.3933, 0.8376]], "relaxed_in": "r²SCAN+U (U = 1 eV on Cr and 1 eV on V)", "starting_structure": "a calculated one from the Alexandria database"}, "ground_state": {"method": "r²SCAN+U", "program": "our DFT code", "energy_above_hull_meV_per_atom": 58, "magnetic_order": "antiferromagnetic"}, "notes_on_the_results": {"notes": ["The remaining notes are on the crystal's structure and ground state.", "Another structure of this formula, one built by analogy with a form of CrTa₂O₆, in space group Pc, lies 28 meV per atom below the crystal."]}, "run_times": {"this_property": ["Our DFT code, r²SCAN+U single point with Bader charges (36 atoms, 96 k-points, spin-polarised): 1.8 min on 16 vCPUs (Intel Xeon)."]}}